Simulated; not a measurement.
{"formula": "Sr2CuF6", "space_group": "Cmce", "property": "lattice thermal conductivity", "of": {"temperature_K": 600}, "method": {"name": "the phonons' Boltzmann equation with three-phonon, four-phonon and isotope scattering but none by spins, and wave-like tunnelling between branches, on forces from r²SCAN", "program": "The DFT code, phono3py 4.13 and FourPhonon 1.3, with our own scripts for the force constants", "known_error": "In our tests near 300 K, some in PBEsol, crystals that were too anharmonic for this method or had imaginary modes came out at 0.3 to 4 times the measured value."}, "notes": ["The forces are those of the ferromagnetic state that was calculated, at 0 K. Heat that the spins carry is left out, and so is their scattering of phonons. That scattering would lower the lattice's part, above all where the spins are disordered. In our test at 300 K, MnF₂, MnO and MnTe, and NiO and Fe₂O₃ with a U, came out at 0.7 to 1.4 times their measured conductivities, but Cr₂O₃ at 3.4 times.", "An element's sites are numbered in the order in which the structure lists them.", "Wavevectors q are in the reciprocal axes of the conventional cell.", "The remaining notes are on the crystal's structure and ground state.", "r²SCAN can choose the wrong magnetic order, or give one to a crystal that really has none."], "caution": "Some of these results are doubtful; see the notes after them.", "values": {"conductivity_W_per_m_K": null}, "structure": {"cell": {"a": 16.4, "b": 5.72, "c": 5.717}, "sites": [["Sr", "8d", 0.3384, 0, 0], ["Cu", "4a", 0, 0, 0], ["F", "8e", 0.25, 0.2567, 0.25], ["F", "16g", 0.0805, 0.1666, 0.167]], "relaxed_in": "r²SCAN", "starting_structure": "a measured one from the Crystallography Open Database"}, "ground_state": {"method": "r²SCAN", "program": "dft", "energy_above_hull_meV_per_atom": 2, "magnetic_order": "ferromagnetic", "kind_of_order_is_decided_in_this_method": false}, "notes_on_the_results": {"notes": ["The conductivity isn't settled, since in displacements as large as thermal motion's at 600 K the cubic forces are 30.6% of the harmonic ones, and we trust force constants of the lattice at rest only up to 30%. The fitted force constants give no imaginary phonon.", "Its phonons' widths are on average 12.1% of their frequencies, where we trust this perturbation theory only up to 8%. Without four-phonon scattering, whose calculated rates are unsure once they are so high, the mean width would be 6.9%. The solution itself came to 1.35 W/(m K), as a mean over directions. That and the figures below may be far off, and count as no values. In our tests, crystals that were too anharmonic mostly came out at 0.4 to 0.9 times their measured conductivities, but CuI at 4 times. The force constants were fitted to the forces in 78 randomly displaced supercells, with Born charges found by perturbation theory with PBEsol+U, on the crystal as relaxed in that, with a U of 7 eV on Cu.", "By direction, the solution came to 1.34 W/(m K) along a, 1.35 along b and 1.36 along c.", "The heat capacity is 2.69 MJ/(m³ K). In displacements as large as classical thermal motion's, the cubic forces are 31% of the harmonic ones. The strongest bonds set that figure, which says little of a loosely held atom. Over all the modes, most of which carry little heat, the phonons' widths are on average 12.1% of their frequencies, and would be 6.9% without four-phonon scattering. Four-phonon collisions make 31% of the scattering of those that carry the heat.", "Half of the heat is carried by phonons below 66 cm⁻¹, and nine tenths below 214, in a spectrum that reaches 553 and whose widest gap runs from 390 to 480. Half is carried by free paths of over 4.7 nm, in modes that hold 0.87% of the heat capacity. Half is carried by phonons that are faster than 2.4 km/s, and half by those that live longer than 1.7 ps. These medians follow whichever modes still carry the heat, so more scattering can raise them.", "By frequency, in steps of 50 cm⁻¹ from zero, the shares of the heat are 43, 29, 12, 5, 5 and 3%, with 3% above 300. By branch, counted from the lowest at each wavevector, the first 6 carry 20, 15, 15, 3, 10 and 4%, and the other 48 together 34%.", "These are the 8 modes with the largest shares of the heat on this mesh of 486 wavevectors, each with its number of equivalent wavevectors, its frequency, speed and lifetime, and their joint share: branch 3 at q = (1/3, 0, 0), ×2, 38 cm⁻¹, 5.5 km/s, 9.6 ps, 4.2%; branch 1 at q = (1/3, 0, 1/9), ×4, 25 cm⁻¹, 2.7 km/s, 21 ps, 3.6%; branch 1 at q = (1/3, 1/9, 0), ×4, 26 cm⁻¹, 2.7 km/s, 19 ps, 3.2%; branch 3 at q = (0, 1/9, 0), ×2, 32 cm⁻¹, 4.8 km/s, 8.9 ps, 2.8%; branch 3 at q = (0, 0, 1/9), ×2, 32 cm⁻¹, 4.8 km/s, 7.9 ps, 2.4%; branch 1 at q = (0, 1/9, 1/9), ×4, 23 cm⁻¹, 2.4 km/s, 17 ps, 2.4%; branch 2 at q = (1/3, 1/9, 1/9), ×8, 31 cm⁻¹, 2.6 km/s, 8.0 ps, 2.3%; branch 2 at q = (0, 0, 1/9), ×2, 18 cm⁻¹, 2.8 km/s, 21 ps, 2.2%. The modes nearest Γ also stand for the longer waves that the mesh misses, so their shares, and those of the lowest frequencies, depend on the mesh. The four-phonon rates are sampled at random, so the lifetime and share of a mode that is scattered mostly that way can be far off.", "It would be 47% higher without four-phonon scattering, the same with one isotope of each element, and the same by relaxation times, which treat every collision as resisting the flow. Tunnelling between modes gives 38% of it, or 0.51 W/(m K), which is left out of the shares of the heat above. Our own correction for the longest sound waves, which phono3py's mesh samples poorly, gives 8% of the conductivity. In grains of 100 nm, whose walls scatter every phonon, it is 1.23 W/(m K), or 91% as much. Of the heat in those grains, tunnelling aside, half is carried below 76 cm⁻¹ and nine tenths below 225, and the lowest three branches carry 42%. Tunnelling isn't calculated again for the mean values without four-phonon scattering, with one isotope of each element and in grains, but is held at 0.51 W/(m K).", "By the fitted force constants, the lowest optical mode at Γ is 41 cm⁻¹, with 91% of its kinetic energy on F (90% on F2); and the lowest mode of the waves that double the cell, at the zone-boundary point q = (1, 0, 0), is 34 cm⁻¹, with 67% of its kinetic energy on F (60% on F2) and 33% on Sr. Under 40 cm⁻¹ the fit can be off by tens of cm⁻¹, and can hide a weak instability.", "At 600 K its phonons are strongly damped. Heat then also shifts their frequencies, which is left out, and can change the value by a third or more.", "A separate calculation of its harmonic spectrum, by frozen waves, found no imaginary mode at its own wavevectors.", "The remaining notes are on the crystal's structure and ground state.", "Learned potentials relaxed some other structures of this formula and put them higher, and DFT didn't calculate them, so one may still be lower.", "The magnetic order is undecided, since the lowest states are too close to rank with confidence.", "Without a U, the gap in r²SCAN of a compound with moments on an open d shell can be several times too narrow."]}, "run_times": {"this_property": ["Drawing of randomly displaced supercells: 2 s on 4 vCPUs (Intel Xeon).", "r²SCAN single point, 82 runs (spin-polarised): from 9 s (54 atoms, 3 k-points) to 56 s (90 atoms, 6 k-points) on 16 vCPUs (AMD EPYC), summing to 37 min.", "PBEsol+U single point, 5 runs (18 atoms, spin-polarised): from 9 s (24 k-points, light settings) to 27 s (160 k-points) on 4 vCPUs (AMD EPYC), summing to 71 s.", "PBEsol+U search for the lowest filling of the orbitals, 2 runs (18 atoms, 15 k-points, spin-polarised, light settings): 7 to 44 s each on 4 vCPUs (AMD EPYC).", "PBEsol+U relaxation (18 atoms, 36 k-points, spin-polarised, 5 steps): 7 s on 16 vCPUs (AMD EPYC).", "PBEsol+U single point with band energies, 2 runs (18 atoms, 160 k-points, spin-polarised): 18 s (bands at 24 k-points) and 20 s (bands at 64 k-points) on 16 vCPUs.", "PBEsol+U DFPT permittivity and Born charges with their ground state (18 atoms, 36 k-points, spin-polarised): 2.1 min on 16 vCPUs (AMD EPYC).", "phono3py and FourPhonon, phonon Boltzmann transport with three-phonon scattering and randomly sampled four-phonon processes, after a fit of force constants to given forces (18 atoms, 486 three-phonon q-points): 7.9 min on 16 vCPUs (AMD EPYC).", "Together these used 13 vCPU-hours."]}}